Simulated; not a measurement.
{"fragment": "CHC(CF)O", "formula": "C3HOF", "face": "Cu(111)", "about": "Part of a network of reactions for the thermal atomic layer deposition of Cu on itself. The slab was cut from the crystal at rev-vdW-DF2's lattice (a = 3.608 Å), and is 6.2 Å thick, with its lowest 50% of atoms held. In rev-vdW-DF2's tests of this slab with Cl, CO and an adatom, a finer k-mesh than the energies' moved an energy of adsorption by up to 0.02 eV (1.4%), a wider cell (where the site was the same) by 0.03 eV (2.2%), and more held layers by 0.04 eV (3.0%), where the percentages are of those energies' mean size.", "method": "Plane-wave PAW DFT. rev-vdW-DF2 made the structures and vibrations, from starts that learned potentials proposed, and r²SCAN+rVV10, optB88-vdW and RPBE are single points on those structures. optB88-vdW is close kin to rev-vdW-DF2, so their agreement shows little, and RPBE has no dispersion, so it binds large fragments too weakly. A star marks what is adsorbed. Each fragment is alone in its cell on a clean face, where a film that grows is crowded and rough. Energies are electronic, with no zero-point energy unless they say so. The slab is Cu64, with its lowest 32 atoms held, in a cell of 0.90 nm² by 22.5 Å, with a dipole correction. Its k-mesh is 2×2 shifted for structures and 4×4 shifted for energies, which are extrapolated from a Gaussian smearing of 0.2 eV. Each energy had a search for lower electronic states. rev-vdW-DF2's also tested for a magnet, and the other methods have spin only where it found one. Free molecules and solids were relaxed in rev-vdW-DF2 too, in cells and meshes of their own, and each method has one cutoff for them and the slab. Atoms count as bonded within 1.22 times the sum of their covalent radii plus 0.1 Å, and hollows of different stacking aren't told apart. Wavenumbers are with the slab held still, so by the reduced mass the stretch of a bond to one of its atoms is too low, by up to about half where that atom is much the lighter.", "search": "The learned potential PET-MAD relaxed 112 starts, which were made by docking it at random sites. It then tried 96 changes to the lowest. Another learned potential relaxed 144 more starts. DFT relaxed 5 of the proposed structures.", "known_errors": ["Against 9 binding energies of H, O and small molecules on Ru, Rh and Ir, derived from measurements, the mean absolute error was 0.33 eV (29% of the mean size) in rev-vdW-DF2, 0.49 (43%) in r²SCAN+rVV10, 0.33 (29%) in optB88-vdW and 0.29 (25%) in RPBE. In rev-vdW-DF2, all of them were too strong. RPBE's error is mostly that of NH₃ and two alkanes, which it binds too weakly or not at all. In rev-vdW-DF2, 7 differences between them of over 0.2 eV (0.61 on average) were 25% off, and 100% had the right sign. So rev-vdW-DF2 missed our pass mark (0.2 eV and 25%, with differences under 50% off and 85% right in sign). Trends between faces are barely tested. No measured case had a halogen, a precursor or a large ligand, or was on Mo or a compound.", "A random 75 early fragments were searched again, about three times as hard and from another seed. In rev-vdW-DF2 that found a state over 0.1 eV lower (3% of a mean formation energy) in 6 of them, by at most 0.8 eV. The larger ones among them had had about 50 to 65 starts on PET-MAD, where later ones have 112."], "first_starts_that_became_something_else_on_PET-MAD": {"cyclo[C(O)CFCH]*": 19}, "formation_energy_eV": {"reaction": "3 CH4(g) + H2O(g) + HF(g) → CHC(CF)O* + 7 H2(g)", "rev-vdW-DF2": 6.75, "r²SCAN+rVV10": 7.05, "optB88-vdW": 6.69, "RPBE": 8.02, "range": "1.33 eV, 19% of their mean size (0.36 eV without RPBE)", "signs": "agree"}, "in_rev-vdW-DF2": {"bonded": "C to 3 Cu; C to 2 Cu", "bonds_to_the_slab_Å": {"C1–Cu(s)": [1.98, 2.02, 2.17], "C5–Cu(s)": [1.94, 2.18]}, "own_bonds_Å": {"C1–H2": 1.11, "C1–C3": 1.49, "C3–O4": 1.23, "C3–C5": 1.51, "C5–F6": 1.36}, "bader_charge_e": -0.91, "bader_charges_e": {"C1": -0.49, "H2": 0.06, "C3": 0.95, "O4": -1.04, "C5": 0.23, "F6": -0.62}, "work_function_eV": {"clean": 5.02, "with_it": 5.99}, "d_band_centre_of_the_bonded_atoms_when_clean_eV": -2.44, "largest_move_of_a_slab_atom_Å": 0.17, "wavenumbers_cm-1": "55 75 93 216 254 291 309 327 507 603 643 719 867 1005 1033 1141 1587 2888", "poses_and_their_eV_above_it_on_the_structures_mesh": [["C to 3 Cu; C to 2 Cu", 0.0], ["C to 3 Cu; C to 2 Cu", 0.05], ["C to 3 Cu; C to 2 Cu", 0.15], ["C to 2 Cu (×2); C to 1 Cu; O to 2 Cu", 0.38]], "structure_Å": "C1 0.00 0.00 1.45; H2 -0.65 0.61 2.10; C3 0.65 -1.01 2.33; O4 0.44 -1.08 3.53; C5 1.56 -1.99 1.63; F6 2.11 -2.84 2.54; Cu(s) -1.43 0.85 0.05; Cu(s) -0.31 -1.39 0.01; Cu(s) 1.16 0.87 0.09; Cu(s) 1.10 -3.46 0.09; Cu(s) 2.49 -1.36 0.05"}, "run_times": ["a search for a fragment's poses with the learned potential PET-MAD (70 atoms): 464 s on 16 vCPUs (AMD EPYC).", "relaxations with a learned potential, and not DFT (70 atoms): 18 s on one shared H100.", "rev-vdW-DF2 relaxation of a slab, 6 runs (64 to 70 atoms): 33 to 363 s each on 16 vCPUs (AMD EPYC, Intel Xeon).", "rev-vdW-DF2 single point on a slab, with a search for lower electronic states, 3 runs (64 to 70 atoms): 61 to 427 s each on 16 vCPUs (AMD EPYC, Intel Xeon).", "r²SCAN+rVV10 single point on a slab, with a search for lower electronic states, 2 runs (64 to 70 atoms): 156 to 225 s each on 16 vCPUs (AMD EPYC).", "optB88-vdW single point on a slab, with a search for lower electronic states, 2 runs (64 to 70 atoms): 51 to 64 s each on 16 vCPUs (AMD EPYC).", "RPBE single point on a slab, with a search for lower electronic states, 2 runs (64 to 70 atoms): 42 to 160 s each on 16 vCPUs (AMD EPYC, Intel Xeon).", "rev-vdW-DF2 force constants of an adsorbate by finite differences in the DFT code (70 atoms): 610 s on 16 vCPUs (Intel Xeon)."]}